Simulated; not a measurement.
{"formula": "BaSr2AlO4F", "space_group": "I4/mcm", "property": "dielectric response", "method": {"name": "r²SCAN perturbation theory, at 0 K", "program": "dft", "known_error": "In our tests against measurements, in r²SCAN, electronic permittivities of main-group and closed-shell compounds were typically 4% too high (65 crystals), and static ones under 20 were 4% off (85, mostly measured at room temperature)."}, "notes": ["The indices and the reflectance, at normal incidence, hold well below the gap and above the vibrations, and the polarisability is by Clausius and Mossotti's relation. A single permittivity is a mean over directions, and the single index and the reflectance follow from the mean electronic permittivity. The principal indices are listed lowest first, and the birefringence is their spread.", "Tensors have x along a and y in the plane of a and b, and a Born tensor is that of the atom at its site's listed position, with a row for each direction of the field.", "The listed frequencies are harmonic, at Γ and transverse, with each degenerate set given once. Stability away from Γ wasn't calculated.", "The remaining notes are on the crystal's structure and ground state.", "The gap in r²SCAN is typically 20 to 30% too narrow, by our tests."], "structure": {"cell": {"a": 6.901, "c": 11.207}, "sites": [["Ba", "4a", 0, 0, 0.25], ["Sr", "8h", 0.1688, 0.6688, 0], ["Al", "4b", 0, 0.5, 0.25], ["O", "16l", 0.1384, 0.6384, 0.3535], ["F", "4c", 0, 0, 0]], "relaxed_in": "r²SCAN", "starting_structure": "a calculated one from the Materials Cloud three-dimensional crystals database, as copied in the data set Massive Atomic Diversity"}, "values": {"static_permittivity": 13.3, "electronic_permittivity": 3.3, "ionic_permittivity": 10.0, "refractive_index": 1.82, "principal_refractive_indices": [1.803, 1.825, 1.825], "birefringence": 0.022, "reflectance_below_the_gap": 0.084, "electronic_polarisability_Å3_per_formula_unit": 13.8, "static_permittivity_tensor": [[13.9, 0, 0], [0, 13.9, 0], [0, 0, 12.2]], "electronic_permittivity_tensor": [[3.33, 0, 0], [0, 3.33, 0], [0, 0, 3.25]], "born_charges_e": [{"site": "Ba", "mean": 2.62, "tensor": [[2.75, 0, 0], [0, 2.75, 0], [0, 0, 2.35]]}, {"site": "Sr", "mean": 2.48, "tensor": [[2.44, 0.24, 0], [0.24, 2.44, 0], [0, 0, 2.57]]}, {"site": "Al", "mean": 2.41, "tensor": [[2.31, 0, 0], [0, 2.31, 0], [0, 0, 2.63]]}, {"site": "O", "mean": -2.15, "tensor": [[-2.14, -0.12, -0.18], [-0.12, -2.14, -0.18], [-0.14, -0.14, -2.18]]}, {"site": "F", "mean": -1.39, "tensor": [[-1.39, -0.04, 0], [0.04, -1.39, 0], [0, 0, -1.4]]}], "infrared_active_frequencies_cm-1": [102, 137, 169, 181, 203, 213, 223, 263, 281, 423, 448, 685, 726], "permittivity_that_each_adds": [0.56, 0.5, 0.0, 5.46, 0.24, 2.18, 0.08, 0.12, 0.07, 0.28, 0.05, 0.31, 0.18], "other_optical_frequencies_cm-1": [81, 98, 119, 121, 138, 154, 157, 157, 190, 192, 209, 228, 233, 258, 270, 319, 359, 417, 419, 491, 673, 675, 676, 730], "highest_polar_longitudinal_frequency_cm-1": 796}, "ground_state": {"method": "r²SCAN", "program": "dft", "energy_above_hull_meV_per_atom": 0, "magnetic_order": "none"}, "notes_on_the_results": {"notes": ["Of the 10.0 that the ions add to the mean permittivity, 5.46 comes from the vibration at 181 cm⁻¹ (kinetic energy 52% O, 25% Sr and 13% Al) and 2.18 from that at 213 cm⁻¹ (51% O and 40% Sr). The lowest vibration that adds 0.1 or more is at 102 cm⁻¹ (61% Ba and 35% Sr), and adds 0.56. The polar vibrations' mean frequency, weighted by what each adds and taken over inverse squares, is 181 cm⁻¹.", "The lowest optical vibration's kinetic energy is 84% Ba and 16% Sr, and the highest one's 56% O and 44% Al.", "The structure's symmetry forbids piezoelectricity."]}, "run_times": {"this_property": ["r²SCAN DFPT Γ-point phonons, permittivity and Born charges with their ground state (18 atoms, 32 k-points, 64-point k-mesh for the field's response in a reduced basis): 1.7 min on 16 vCPUs (AMD EPYC)."]}}